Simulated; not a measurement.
{"formula": "Sr2CrO4", "space_group": "Pna2_1", "property": "magnetic ground state among collinear orders", "method": {"name": "r²SCAN+U (U = 1 eV on Cr)", "program": "dft", "known_error": "On oxides and halides with a U in our tests, it told rightly whether a magnet has a net moment or is an antiferromagnet in 158 of 184, missed measured ordered moments by 0.3 μB on average, and gave an order to 10 of 11 that really have none. Its competing phases and elements may have used any of our builds. Put on one zero, their energies agreed within 0.13 meV per atom in nine of ten, but about one magnetic run in fifty ended in another state."}, "notes": ["The moments are spins alone, and a site's is that within a sphere whose radius is about 0.4 of its atom's shortest bond.", "A label such as Cr1 counts that element's sites, in the structure's order.", "In our tests on oxides, the gap in r²SCAN with a U missed measured ones by 0.5 eV on average, and was about as often too wide as too narrow."], "caution": "Some of these results are doubtful; see the notes after them.", "values": {"magnetic_order": "antiferromagnetic", "kind_of_order_is_decided_in_this_method": false, "net_moment_μB_per_formula_unit": 0.0, "site_moments_μB": {"Cr1": [1.49, -1.49], "Cr2": [1.52, -1.52]}, "list_of_orders": [{"order": "the ground state's order (spins opposed in none of the Cr1–Cr2 pairs at 4.10 Å, all at 4.91 Å and none at 4.96 Å)", "energy_meV_per_magnetic_atom": -0.7}, {"order": "spins opposed in none of the Cr1–Cr2 pairs at 4.10 Å, none at 4.91 Å and all at 4.96 Å", "energy_meV_per_magnetic_atom": -0.6}, {"order": "spins opposed in 1/4 of the Cr1–Cr2 pairs at 4.10 Å, 3/4 at 4.91 Å and 1/4 at 4.96 Å", "energy_meV_per_magnetic_atom": -0.4}, {"order": "spins opposed in half of the Cr1–Cr2 pairs at 4.10 Å, half at 4.91 Å and half at 4.96 Å", "energy_meV_per_magnetic_atom": -0.3}, {"order": "spins opposed in all of the Cr1–Cr2 pairs at 4.10 Å, all at 4.91 Å and all at 4.96 Å", "energy_meV_per_magnetic_atom": -0.1}, {"order": "parallel spins", "energy_meV_per_magnetic_atom": 0}]}, "structure": {"cell": {"a": 14.157, "b": 5.809, "c": 10.014}, "sites": [["Sr", "4a", 0.0477, 0.2282, 0], ["Sr", "4a", 0.1199, 0.1908, 0.3641], ["Sr", "4a", 0.1301, 0.7219, 0.7755], ["Sr", "4a", 0.2048, 0.6903, 0.1389], ["Cr", "4a", 0.0245, 0.2755, 0.65], ["Cr", "4a", 0.2286, 0.6954, 0.4917], ["O", "4a", 0.0129, 0.054, 0.7671], ["O", "4a", 0.0302, 0.475, 0.22], ["O", "4a", 0.0453, 0.7798, 0.0056], ["O", "4a", 0.1225, 0.8422, 0.5258], ["O", "4a", 0.1386, 0.3634, 0.5996], ["O", "4a", 0.1997, 0.14, 0.135], ["O", "4a", 0.2061, 0.445, 0.9295], ["O", "4a", 0.2558, -0.0007, 0.8579]], "relaxed_in": "r²SCAN+U (U = 1 eV on Cr)", "starting_structure": "a measured one from the Crystallography Open Database"}, "ground_state": {"method": "r²SCAN+U", "program": "dft", "energy_above_hull_meV_per_atom": 0}, "notes_on_the_results": {"notes": ["By their coarse meshes of k-points, the list's energies can be several meV off.", "The lowest orders that were compared lie within 1 meV per magnetic atom of each other, so in this method the crystal would order only below about 10 K, if at all, unless other pairs of spins couple more strongly.", "The magnetic order is undecided, since the lowest states are too close to rank with confidence. One of them has a net moment of 0.5 μB per formula unit, and the values are for another. Spins are parallel out to 4.71 Å, and opposed in all of the Cr1–Cr2 pairs at 4.91 Å and in none at 4.96 Å.", "This is the lowest state found from 47 collinear starts. The list's distances and energies, per Cr, are from rougher runs with fewer k-points, on the structure relaxed from parallel spins. With the full k-points, and relaxed only where that promised a gain, this state lies 0.7 meV per Cr below parallel spins. Relaxing this order promised next to no gain, so its structure is the one to which the parallel start relaxed. In the rougher runs, an opposed order at +0.1 meV per Cr has a gap in r²SCAN+U that is 0.10 eV wider than parallel spins'. The list leaves out further states, from −0.3 up.", "The electrons with a U may settle in several states, and this is the lowest that a search found in this cell."]}}